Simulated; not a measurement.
{"formula": "KAuH", "space_group": "C2/m", "property": "electric field gradients and quadrupole couplings", "method": {"name": "r²SCAN", "program": "dft", "known_error": "These runs use's own PAW data, which differ from the ground state's."}, "notes": ["The gradients are for atoms at rest. Vzz is the tensor's principal value of largest size. A coupling is the size of eQVzz/h, for the isotope's tabulated quadrupole moment Q (Stone, IAEA, INDC(NDS)-0833, 2021).", "Spin–orbit coupling is left out, which can move the gradients at and beside Au. In our tests it moved some heavy elements' by next to nothing, and Bi's in Bi₂Se₃ by over half.", "Our tests had no ²H."], "values": {"sites": {"K": {"Vzz_1e21_V_per_m2": 1.92, "asymmetry": 0.02, "isotope": "39K", "quadrupole_coupling_size_MHz": 2.8, "highest_NQR_line_MHz": 1.4}, "Au": {"Vzz_1e21_V_per_m2": -90.7, "asymmetry": 0.04, "Vzz_axis": "towards a neighbouring H", "isotope": "197Au", "quadrupole_coupling_size_MHz": 1199, "highest_NQR_line_MHz": 600}, "H": {"Vzz_1e21_V_per_m2": 0.92, "asymmetry": 0.01, "isotope": "2H", "quadrupole_coupling_size_MHz": 0.064, "highest_NQR_line_MHz": 0.048}}}, "structure": {"cell": {"a": 13.034, "b": 4.376, "c": 5.055, "beta": 90.39}, "sites": [["K", "4i", 0.1337, 0, 0.2871], ["Au", "4i", 0.4291, 0, 0.1828], ["H", "4i", 0.3344, 0, 0.4077]], "relaxed_in": "r²SCAN", "starting_structure": "a calculated one from the Alexandria database"}, "ground_state": {"method": "r²SCAN", "program": "dft", "energy_above_hull_meV_per_atom": 32, "magnetic_order": "none"}, "notes_on_the_results": {"notes": ["By Löwdin's projections in the DFT code, Au's d orbitals hold 9.79 electrons, and dxy + dx²−y² − (dxz + dyz)/2 − dz² is +0.17, with z along the axis of Vzz. These counts move charge from anions to cations, so they compare only between sites with like neighbours, and to about 0.03 electron. A positive imbalance makes Vzz more positive, but uneven p orbitals, which aren't counted, often outweigh it.", "The gradient at Au is less sure than the known error says. Those of linear gold(I) were 11 to 38% too small, and those of square-planar gold(III) up to 1.9 mm/s off, most of all where the measured one is near zero.", "The remaining notes are on the crystal's structure and ground state.", "At its size, the gap in r²SCAN is typically 20 to 40% too narrow, by our tests, and can be under half the real one."]}, "run_times": {"this_property": ["r²SCAN single point with electric field gradients (6 atoms, 240 k-points): 10 s on 4 vCPUs (Intel Xeon).", "r²SCAN single point (6 atoms, 240 k-points): 16 s on 4 vCPUs (Intel Xeon).", "Together these used 1.7 vCPU-minutes."]}}